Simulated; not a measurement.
{"formula": "AgCuSnF6", "space_group": "P-31c", "property": "electronic permittivity and Born charges", "method": {"name": "HSE06 perturbation theory, with the ions held, on the structure from r²SCAN", "program": "dft", "known_error": "In our tests of HSE06 on 15 magnetic insulators, beside four in which it gave no value or didn't finish, the electronic permittivity was typically 6% from the measured one, and no crystal's mean error was much over 10%, except in two compounds of Eu, whose values were 20 and 51% too high."}, "notes": ["HSE06, or a U, can also open a gap in a crystal that is really a metal, and an insulator's response then doesn't apply to it.", "The remaining notes are on the crystal's structure and ground state.", "Without a U, r²SCAN can turn an insulating oxide or halide with moments into a metal.", "r²SCAN can give a metal moments that are too large, or that the real one lacks, and can choose the wrong order."], "caution": "Some of these results are doubtful; see the notes after them.", "structure": {"cell": {"a": 5.628, "c": 9.811}, "sites": [["Ag", "2b", 0, 0, 0], ["Cu", "2c", "1/3", "2/3", 0.25], ["Sn", "2d", "2/3", "1/3", 0.25], ["F", "12i", 0.0307, 0.3803, 0.6384]], "relaxed_in": "r²SCAN", "starting_structure": "a calculated one from the Alexandria database"}, "values": {"electronic_permittivity": null, "refractive_index": null, "principal_refractive_indices": null, "birefringence": null, "reflectance_below_the_gap": null, "electronic_polarisability_Å3_per_formula_unit": null, "electronic_permittivity_tensor": null, "born_charges_e": null}, "ground_state": {"method": "r²SCAN", "program": "dft", "energy_above_hull_meV_per_atom": 120, "magnetic_order": "ferromagnetic", "kind_of_order_is_decided_in_this_method": false}, "notes_on_the_results": {"notes": ["No permittivity is given. In HSE06 the crystal doesn't keep its magnetic order.", "The crystal has no gap in r²SCAN, and a separate run found one of 1.25 eV in HSE06. That gap is without spin–orbit coupling, which could narrow or close it.", "The remaining notes are on the crystal's structure and ground state.", "The magnetic order is undecided, since the lowest states are too close to rank with confidence."]}, "run_times": {"this_property": ["HSE06 single point, 2 runs (18 atoms, 48 k-points, spin-polarised): 58 to 61 s each on 16 vCPUs (Intel Xeon)."]}}